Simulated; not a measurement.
{"formula": "V2Al5Ge5", "space_group": "Cmcm", "property": "plasma frequency and Fermi velocity", "method": {"name": "r²SCAN", "program": "The DFT code and BoltzTraP2 26.3.1", "known_error": "In our tests on 28 metals, its plasma frequencies missed the measured ones by 13% in the median and were mostly too high, most of all in the magnets Fe and FeSn, at 1.7 and 2.6 times the measured."}, "notes": ["BoltzTraP2 interpolated the bands from 1748 irreducible k-points. The sums over the Fermi surface are at 300 K, without spin–orbit coupling. The plasma frequency is Drude's, unscreened. All electrons are taken to have one mean free path λ, which isn't calculated. Correlations that make electrons heavier are left out."], "values": {"plasma_frequency_eV": 2.6, "rms_fermi_velocity_1e5_m_per_s": 3.79, "resistivity_times_mean_free_path_1e-16_ohm_m2": 29.9, "lowest_plasma_frequency_eV": 2.05, "highest_plasma_frequency_eV": 3.07, "resistivity_times_mean_free_path_along_best_axis_1e-16_ohm_m2": 24.8, "resistivity_times_mean_free_path_along_worst_axis_1e-16_ohm_m2": 40.2}, "structure": {"cell": {"a": 5.374, "b": 12.844, "c": 11.378}, "sites": [["V", "8g", 0.2457, 0.1087, 0.25], ["Al", "4c", 0, 0.2884, 0.25], ["Al", "8f", 0, 0.0431, 0.6279], ["Al", "8f", 0, 0.3343, 0.5475], ["Ge", "4c", 0, 0.7782, 0.25], ["Ge", "8f", 0, 0.1566, 0.0569], ["Ge", "8f", 0, 0.4661, 0.1335]], "relaxed_in": "r²SCAN", "starting_structure": "a measured one from the Crystallography Open Database"}, "ground_state": {"method": "r²SCAN", "program": "dft", "energy_above_hull_meV_per_atom": 60, "magnetic_order": "none"}, "notes_on_the_results": {"notes": ["The plasma frequency is 3.07 eV along c, 2.58 along b and 2.05 along a, with a root mean square of 2.60.", "The resistivity times λ is 24.8 × 10⁻¹⁶ Ω m² along c, 28.6 along b and 40.2 along a, with a harmonic mean of 29.9."]}, "run_times": {"this_property": ["r²SCAN single point with band energies, 10 runs (24 atoms, 108 k-points): from 15 s (bands at 50 k-points) to 2.7 min (bands at 684 k-points) on 16 vCPUs, summing to 11 min.", "BoltzTraP2, band interpolation and Boltzmann transport, 5 runs (24 atoms, 8 bands): from 2 s (50 irreducible k-points) to 14 s (1,748 irreducible k-points) on 4 vCPUs (Intel Xeon), summing to 25 s.", "Together these used 2.9 vCPU-hours."]}}